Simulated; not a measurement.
{"formula": "Rb2CeBr4Cl2", "space_group": "C2/m", "property": "effective masses", "method": {"name": "r²SCAN+rVV10 without spin–orbit coupling or phonons, as the bare bands' conductivity masses, averaged over each edge's carriers at 300 K", "program": "The DFT code and BoltzTraP2 26.3.1"}, "notes": ["A carrier's mass is the harmonic mean over directions.", "The distance to the next band is the least at one k-point, among the states within 0.1 eV of the edge.", "A density-of-states mass gives the effective density of states at 300 K, and can lie under the conductivity mass where a band isn't parabolic.", "Values are capped at 50 mₑ. A heavier mass is only rough, and the interpolation's noise can make it far too light.", "Coordinates of k are in the reciprocal axes of the conventional cell.", "The remaining notes are on the crystal's structure and ground state.", "The gap of a halide in r²SCAN+rVV10 is typically 25 to 35% too narrow, by our tests."], "caution": "Some of these results are doubtful; see the notes after them.", "values": {"electron_mass_mₑ": "over 50", "electron_masses_by_direction_mₑ": {"along c": "over 50", "along b": "over 50", "normal to the bc plane": "over 50"}, "electron_density_of_states_mass_mₑ": 39, "effective_density_of_conduction_states_at_300_K_per_cm3": 6e+21, "conduction_bottom_at": "zone-boundary point k = (0, 0, 0.5)", "distance_to_the_next_conduction_band_eV": 0.16, "hole_mass_mₑ": 3.1, "hole_masses_by_direction_mₑ": {"along b": 1.2, "at 24° from [10−1]": 7.5, "at 14° from [101]": 35}, "hole_density_of_states_mass_mₑ": 5.8, "effective_density_of_valence_states_at_300_K_per_cm3": 3.5e+20, "valence_top_at": "Γ", "distance_to_the_next_valence_band_eV": 0.17}, "structure": {"cell": {"a": 12.725, "b": 7.667, "c": 6.165, "beta": 95.27}, "sites": [["Rb", "4i", 0.3384, 0, 0.7243], ["Ce", "2a", 0, 0, 0], ["Br", "8j", 0.0981, 0.2605, 0.7773], ["Cl", "4i", 0.1606, 0, 0.2911]], "relaxed_in": "r²SCAN+rVV10", "starting_structure": "a calculated one from the Alexandria database"}, "ground_state": {"method": "r²SCAN+rVV10", "program": "dft", "energy_above_hull_meV_per_atom": 4, "magnetic_order": "none"}, "notes_on_the_results": {"notes": ["The conduction band comes within 0.02 eV of its bottom at Γ too.", "Electrons, whose edge lies at the zone-boundary point k = (0, 0, 0.5): 1900 mₑ along c, 18000 along b and 61000 normal to the bc plane, with a harmonic mean of 5000. Their band comes within 0.02 eV of that edge at Γ, where the gap counts as direct. Their density-of-states mass, with all bands and valleys, is 38.6 mₑ. At the edge's own wavevector, the next band lies 0.19 eV higher. Among the states within 0.1 eV of the edge, that vertical distance falls to about 0.16 eV.", "HSE06 puts the conduction bottom at zone-boundary point k = (0.5, 0.5, 0), so the electrons' masses may differ from these.", "The gap of these bands, 1.45 eV, is well under HSE06's with spin–orbit coupling, 2.50, so their edges may be other states than the real ones, or have other shapes.", "The conduction band may be cerium's 4f, which r²SCAN misplaces."], "on_the_method": {"known_error": "We have no test on bands as narrow as its electrons' and holes', whose masses depend strongly on the functional, and whose real carriers often hop as small polarons."}}, "run_times": {"this_property": ["r²SCAN+rVV10 single point with band energies, 5 runs (9 atoms, 30 k-points): from 12 s (bands at 57 k-points) to 24 s (bands at 320 k-points) on 16 vCPUs (Intel Xeon), summing to 88 s.", "r²SCAN+rVV10 single point with band energies (9 atoms, 30 k-points, bands at 1 k-point): 5 s on 4 vCPUs (AMD EPYC).", "BoltzTraP2, band interpolation and Boltzmann transport (9 atoms, 12 bands, 567 irreducible k-points): 10 s on 4 vCPUs (AMD EPYC).", "Together these used 24 vCPU-minutes."]}}